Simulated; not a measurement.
{"formula": "SrPt3Al2", "space_group": "P6/mmm", "property": "phonon-limited electrical resistivity", "method": {"name": "Harmonic phonons and their coupling to the electrons by linear response in PBEsol, with spin–orbit coupling, and then the Boltzmann equation, whose result our own script scales to the converged plasma energy", "program": "dft", "known_error": "In our tests on 16 heavy metals it gave 0.6 to 1.3 times the measured resistivities, and typically 0.85 times."}, "notes": ["The mesh of phonons stands for a supercell 11 Å wide. The electrons' smearing of 0.4 eV, with which the phonons were calculated, can hide a weak charge-density wave. For the sums over the Fermi surface, the phonons and their coupling were interpolated onto a much denser mesh.", "The resistivity that is given without an axis is the inverse of the conductivity's mean over directions, the mean free path is a mean too, and the plasma energy a root mean square.", "In our tests on 19 superconductors, which were without spin–orbit coupling, λ in PBEsol missed the value inferred from experiment by a factor of 1.4 on average.", "It's in PBEsol since the DFT code's linear response in r²SCAN doesn't take spin–orbit coupling."], "caution": "Some of these results are doubtful; see the notes after them.", "values": {"resistivity_300K_microohm_cm": 13, "resistivity_by_axis_300K_microohm_cm": {"a": 35, "c": 5.8}, "resistivity_rise_300K_percent_per_K": 0.36, "resistivity_77K_microohm_cm": 2.5, "resistivity_of_8nm_wire_along_best_of_three_axes_300K_microohm_cm": 10, "current_weighted_mean_free_path_300K_nm": 16, "drude_lifetime_300K_fs": 15, "electronic_thermal_conductivity_by_wiedemann_franz_300K_W_per_m_K": 56, "plasma_energy_eV": 5.0, "plasma_energy_by_axis_eV": {"a": 2.8, "c": 7.6}, "root_mean_square_fermi_speed_1e6_m_per_s": 0.82, "states_of_both_spins_at_fermi_level_per_eV_per_atom": 0.25, "electron_phonon_coupling_lambda": 0.26, "transport_electron_phonon_coupling": 0.31, "phonon_energy_below_which_half_of_the_transport_coupling_lies_meV": 9.9, "phonon_energy_below_which_half_of_the_resistivity_at_77K_lies_meV": 8.7}, "structure": {"cell": {"a": 5.69, "c": 3.902}, "sites": [["Sr", "1a", 0, 0, 0], ["Pt", "3g", 0.5, 0, 0.5], ["Al", "2c", "1/3", "2/3", 0]], "relaxed_in": "r²SCAN", "starting_structure": "a measured one from the Crystallography Open Database"}, "ground_state": {"method": "r²SCAN", "program": "dft", "energy_above_hull_meV_per_atom": 0, "magnetic_order": "none"}, "notes_on_the_results": {"notes": ["The values aren't for the structure given, but for the one to which it relaxes again in PBEsol without spin–orbit coupling, where its volume is 1.5% smaller.", "In μΩ cm, the resistivity is 1207 times the transport coupling, λ_tr, over the square of the plasma energy in eV, times 0.97 for how fully 300 K excites the phonons, and times 0.89 for the rest: the current favours the states that scatter least, and the bands change within kT of the Fermi level. The rise with temperature and the value at 77 K are by Ziman's formula, which at 77 K lay 10 to 80% above the full Boltzmann equation in our tests.", "The wire is a square one along c, the best of three directions at right angles, whose walls scatter every electron diffusely. Wires in other directions may differ: in our two tests on cubic metals, they gave up to 7% more in NiAl, and about twice as much in ReO₃.", "The mean free path isn't scaled to the converged plasma energy, and its convergence with the mesh for the Fermi surface wasn't checked. With an eighth of the points on the mesh for the Fermi surface, the resistivity comes out 6% lower, and changes by up to 6% along single directions, and the wire's differs by 1%. The density of states on the mesh for the Fermi surface is 4% above the converged one, so λ is probably about as much too high. The figure that is given for the states at the Fermi level is the converged one, and not the mesh's. The phonons' own mesh wasn't refined. At q = (0, 0, 0.5) and q = (0.5, 0, 0.5) in the reciprocal axes of the cell that is given, where a distortion would double the primitive cell, the phonons are merely interpolated, so an instability there could be missed."]}, "run_times": {"this_property": ["PBEsol single point, 2 runs (6 atoms): 6 s (96 k-points) and 13 s (1,053 k-points) on 4 vCPUs (AMD EPYC).", "PBEsol relaxation, 2 runs (6 atoms): 12 s (490 k-points, 5 steps) and 17 s (1,053 k-points, 4 steps) on 4 vCPUs (AMD EPYC).", "PBEsol+SOC DFPT electron–phonon coupling with its ground state, Boltzmann resistivity and Eliashberg equations (6 atoms, 324 k-points, 12-point q-mesh, 6,144-point fine k- and q-mesh): 24 min on 60 vCPUs (AMD EPYC).", "Together these used 24 vCPU-hours."]}}